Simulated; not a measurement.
{"material": "Pnma Co₂Si(001) on Cmc2₁ BaMgF₄(010)", "family": "metals on semiconductors and insulators", "design": {"substrate": "BaMgF4", "film": "Co2Si", "fit": 1}, "method": "One abrupt interface between two stoichiometric slabs in vacuum, at 0 K, with the film strained to the substrate. Indices are on the axes of each space group's standard setting. Each crystal was relaxed beforehand in r²SCAN+rVV10 in VASP. The learned potential PET-MAD ranked its faces and endings, and with D3 chose the arrangement, and but for magnetic metals and some other magnets set the film's thinning and inner displacements and each slab's far face, which DFT holds as they are. r²SCAN+rVV10 in our DFT code (PAW, 480 eV, dipole correction) relaxed up to 6 Å on each side of the interface, and the same atoms of each slab alone, for up to three pairs of endings. The values are those of the pair with the highest work of separation less the cost of its two cuts, which is the potential's less what the bare slabs gain in DFT. Band edges are those of the unstrained bulk crystals in HSE06, plus any spin–orbit shift from r²SCAN in VASP, lined up by the atoms' potentials in each slab's middle, and followed to the interface along any field there.", "check_against_measurements": {"summary": "The barriers were compared with published measurements on 249 pairs, whatever face was measured and with a pair's two barriers related by its measured gap, and were 0.45 eV off for electrons and 0.53 for holes (root mean square), with the largest misses on wide gaps. Their differences between two substrates under one metal beat predicting none, though for electrons only narrowly without the gaps of over 5 eV, but those between two metals on one substrate didn't: they were 0.44 eV off against 0.38, though 70% of those measured at 0.2 eV or more had the right sign. The works were compared with those of 62 pairs, mostly from liquid drops on ceramics or glass and then raised by 28% (the median by which the solid metals' calculated surface energies exceed their liquids' measured surface tensions), and were 0.76 J/m² too high on average, most of all on nitrides, SiC and diamond, and their differences were worse than predicting none (1.04 against 0.54 J/m²). The dipole is unchecked. Where two metals' barriers were calculated to differ by 0.65 eV or more, the measured difference was typically a third of that, so a ranking of metals is the calculation's, and may not hold in real contacts. The 25 electron barriers that were calculated at 0.6 eV or less, with 1.5 eV or more for holes, were 0.5 eV too low on average. About a fifth of the library was added after this comparison: most of its magnets, ordered alloys and semimetals, every crystal of over 24 atoms, and those with Pr, Nd or a noble gas. Eleven electron barriers with those metals, seven of them Cr's, were then 0.77 eV off, or 0.43 without Cr on BN, which was 2.2 eV too low. Three more were stopped unfinished.", "properties": {"electron barrier": {"bar": "missed, with an error in a change of substrate of 0.63 eV, against a bar of 0.40 and 1.31 for predicting no change", "least_change_taken_as_resolved": "0.65 eV"}, "hole barrier": {"bar": "missed, with an error in a change of substrate of 0.80 eV, against a bar of 0.40 and 1.71 for predicting no change", "least_change_taken_as_resolved": "0.8 eV"}}, "failed": {"a barrier's change between two metals on one substrate": "an error of 0.44 eV, against a bar of 0.40 and 0.38 for predicting no change", "work of separation": "an error in a change of 1.04 J/m², against a bar of 0.45 and 0.54 for predicting no change"}}, "known_limit": "Against measurements of liquid metals on crystals with a gap, this method's works of separation did worse than predicting no change. They are those of ideal, clean faces, and can be many times the measured ones, above all on diamond, SiC and nitrides. Our DFT code often warns that a k-mesh, which is shifted off Γ, lacks the crystal's symmetry. For 107 bulk crystals with that warning, the HSE06 gaps were within 0.1 eV of VASP's. Its effect on the slabs is untested.", "warnings": ["Co₂Si is taken to have no magnetic order, and so has no spin here, whether or not r²SCAN would give it a moment.", "Nothing tests how far the two crystals would react in time, or whether this interface could be grown. Other faces, endings or oxygen contents can give very different values."], "substrate": {"formula": "BaMgF4", "space_group": "Cmc2_1", "lattice_lengths_A": [4.108, 14.245, 5.765], "face": "(010)", "cells_in_the_ending": 1, "outer_planes_before_relaxing": "F, F at 0.4 Å, Ba at 0.7 Å, MgF at 1.6 Å", "on_the_relaxed_bare_face": "each element's outermost atom lies at a depth of 0.0 Å for F, 0.9 Å for Ba and 1.4 Å for Mg", "hse06_gap_eV": 9.46, "r2scan_rvv10_gap_without_spin_orbit_coupling_eV": 8.11, "spin_orbit_coupling_included": true, "bare_ionisation_energy_eV": 10.08, "bare_electron_affinity_eV": 0.61}, "film": {"formula": "Co2Si", "space_group": "Pnma", "lattice_lengths_A": [4.798, 3.659, 6.982], "face": "(001)", "cells_in_the_ending": 1, "outer_planes_before_relaxing": "CoSi, Co at 1.1 Å, Co at 1.5 Å, CoSi at 2.4 Å", "on_the_relaxed_bare_face": "each element's outermost atom lies at a depth of 0.0 Å for Co and 0.2 Å for Si", "note": "The lattice lengths are the unstrained crystal's, and the bare levels the strained film's.", "bare_work_function_eV": 4.68}, "fit": "4 cells of Co₂Si(001) on 3 of BaMgF₄(010), with [010] along [10-1], in 71.1 Å² and 204 atoms; the film is strained by +4.6% and −3.3% in the plane and +0.2% along its normal", "values": {"electron_barrier_eV": 3.17, "hole_barrier_eV": 6.3, "work_of_separation_J_per_m2": 0.49, "shortest_distance_across_A": 2.11, "interface_dipole_eV": 0.9}, "standard_errors": {}, "definitions": {"electron_barrier_eV": "The substrate's conduction edge less the Fermi level.", "hole_barrier_eV": "The Fermi level less the substrate's valence edge.", "work_of_separation_J_per_m2": "The energy to part the interface into two relaxed slabs, with the film still strained.", "shortest_distance_across_A": "The shortest distance between an atom of the substrate and one of the film.", "interface_dipole_eV": "How far joining raises the film's levels against the substrate's, from where a common vacuum level puts them."}, "search": ["the learned potential PET-MAD, with D3's dispersion, relaxed 32 placings, and has a work of separation of 0.62 J/m² for this one", "BaMgF₄ ends, before relaxing and in one cell of its face, in F, F at 0.4 Å, Ba at 0.7 Å, MgF at 1.6 Å", "Co₂Si ends, before relaxing and in one cell of its face, in CoSi, Co at 1.1 Å, Co at 1.5 Å, CoSi at 2.4 Å"], "other_endings": [], "bonding": "shortest distance across 2.11 Å (Co–F, the film's atom first); contacts within 1.17 times their covalent radii and 0.7 Å of both atoms' shortest: Co–F 1.4 per nm² at 2.11 Å, Co–Ba 1.4 per nm² at 3.28 Å, Si–Ba 1.4 per nm² at 3.37 Å", "structure": {"cell_A": [[4.108, 5.765, 0.0], [-8.217, 5.765, 0.0], [0.0, 0.0, 48.0]], "symbols": "F F Ba Mg F F F F Mg Ba F F F F Ba Mg F F F F Mg Ba F F F F Ba Mg F F F F Mg Ba F F F F Ba Mg F F F F Mg Ba F F F F Ba Mg F F F F Mg Ba F F F F Ba Mg F F F F Mg Ba F F F F Ba Mg F F F F Mg Ba F F F F Ba Mg F F F F Mg Ba F F F F Ba Mg F F F F Mg Ba F F Co Si Co Co Si Co Co Si Co Co Si Co Co Si Co Co Si Co Co Si Co Co Si Co Co Si Co Co Si Co Co Si Co Co Si Co Co Si Co Co Si Co Co Si Co Co Si Co Co Si Co Co Si Co Co Si Co Co Si Co Co Si Co Co Si Co Co Si Co Co Si Co Co Si Co Co Si Co Co Si Co Co Si Co Co Si Co Co Si Co Co Si Co Co Si Co", "substrate_atoms": 108, "positions_from_the_learned_potential_A": [[-2.05, 10.08, 6.7], [-2.05, 7.2, 7.07], [-4.11, 8.66, 7.56], [-6.16, 5.61, 8.14], [-4.11, 11.34, 8.31], [-2.05, 9.65, 9.22], [-2.05, 6.73, 9.77], [-4.11, 8.43, 10.6], [-2.05, 8.46, 10.74], [-4.11, 11.52, 11.57], [-2.05, 9.96, 11.93], [-2.05, 7.28, 12.3], [-4.11, 10.16, 13.82], [-0.0, 7.08, 14.19], [-2.05, 8.63, 14.55], [-4.11, 11.33, 15.37], [-6.16, 5.54, 15.5], [-4.11, 9.58, 16.3], [-4.11, 6.7, 16.94], [-2.05, 8.42, 17.74], [-4.11, 8.45, 17.87], [-6.16, 5.75, 18.69], [-4.11, 9.96, 19.05], [-0.0, 7.28, 19.42], [-6.16, 4.4, 20.94], [-2.05, 7.08, 21.31], [-4.11, 8.63, 21.64], [-6.15, 5.58, 22.49], [-4.11, 11.32, 22.66], [-2.02, 9.7, 23.59], [-2.03, 6.79, 23.99], [-0.02, 8.49, 25.05], [-2.11, 8.45, 25.11], [-4.1, 5.54, 25.67], [-2.21, 9.99, 26.33], [-2.16, 7.1, 26.46], [2.05, 4.31, 6.7], [-6.16, 7.2, 7.07], [-0.0, 2.89, 7.56], [2.06, 5.61, 8.14], [-0.0, 5.57, 8.31], [2.05, 3.89, 9.22], [-6.16, 6.73, 9.77], [0.0, 2.66, 10.6], [-6.16, 8.46, 10.74], [0.0, 5.75, 11.57], [2.05, 4.2, 11.93], [-6.16, 7.28, 12.3], [0.0, 4.4, 13.82], [-4.11, 7.08, 14.19], [-6.16, 8.63, 14.55], [0.0, 5.57, 15.37], [2.05, 5.54, 15.5], [0.0, 3.82, 16.3], [0.0, 0.94, 16.94], [-6.16, 8.42, 17.74], [0.0, 2.69, 17.87], [2.05, 5.75, 18.69], [0.0, 4.2, 19.05], [-4.11, 7.28, 19.42], [2.05, 4.4, 20.94], [-6.16, 7.08, 21.31], [0.0, 2.88, 21.61], [2.03, 5.57, 22.49], [0.0, 5.54, 22.62], [2.03, 3.83, 23.46], [-6.15, 6.74, 24.07], [-4.1, 8.48, 24.85], [-6.11, 8.45, 25.08], [-4.12, 11.46, 25.53], [2.09, 4.29, 26.09], [-5.85, 7.21, 26.63], [-2.05, 4.31, 6.7], [2.05, 7.2, 7.07], [-4.11, 2.89, 7.56], [-2.05, 5.61, 8.14], [-4.11, 5.57, 8.31], [-2.05, 3.89, 9.22], [2.05, 6.73, 9.77], [0.0, 8.43, 10.6], [-2.05, 2.69, 10.74], [-4.11, 5.75, 11.57], [-2.05, 4.2, 11.93], [-2.05, 1.51, 12.3], [-4.11, 4.4, 13.82], [-0.0, 1.32, 14.19], [-2.05, 2.87, 14.55], [-4.11, 5.57, 15.37], [-2.05, 5.54, 15.5], [-4.11, 3.82, 16.3], [0.0, 6.7, 16.94], [-2.05, 2.66, 17.74], [0.0, 8.45, 17.87], [-2.05, 5.75, 18.69], [-4.11, 4.2, 19.05], [-0.0, 1.51, 19.42], [-2.05, 4.4, 20.94], [2.05, 7.08, 21.31], [-0.0, 8.63, 21.62], [-2.05, 5.58, 22.48], [-4.1, 5.55, 22.63], [-2.05, 3.87, 23.52], [2.02, 6.76, 24.05], [0.03, 2.59, 25.03], [-2.04, 2.7, 25.09], [-0.02, 5.73, 25.73], [-1.99, 4.2, 26.24], [1.96, 7.24, 26.62], [2.85, 4.32, 41.3], [-3.42, 8.72, 41.12], [2.79, 6.52, 40.36], [-3.34, 10.83, 39.99], [2.86, 4.32, 39.11], [-3.2, 8.57, 38.84], [3.3, 6.17, 37.98], [-2.71, 10.38, 37.68], [-4.73, 9.64, 36.9], [-2.67, 8.2, 36.44], [3.47, 6.05, 35.7], [-2.85, 10.49, 35.4], [2.96, 4.25, 34.49], [-3.36, 8.68, 34.19], [2.79, 6.53, 33.46], [-3.38, 10.85, 32.99], [2.82, 4.33, 32.22], [-3.2, 8.56, 31.91], [3.34, 6.14, 31.09], [-2.76, 10.42, 30.75], [-4.77, 9.63, 29.92], [-2.73, 8.16, 29.53], [3.65, 5.92, 28.89], [-2.68, 10.33, 28.53], [-1.26, 7.2, 41.3], [0.69, 5.84, 41.12], [-1.31, 9.4, 40.36], [0.77, 7.94, 39.99], [-1.25, 7.2, 39.11], [0.91, 5.68, 38.84], [-0.81, 9.06, 37.98], [1.4, 7.5, 37.68], [-0.62, 6.76, 36.9], [1.43, 5.32, 36.44], [-0.63, 8.93, 35.7], [1.26, 7.6, 35.4], [-1.15, 7.13, 34.49], [0.75, 5.8, 34.19], [-1.32, 9.41, 33.45], [0.74, 7.97, 32.98], [-1.28, 7.25, 32.21], [0.93, 5.68, 31.92], [-0.83, 9.07, 31.04], [1.42, 7.49, 30.75], [-0.61, 6.81, 29.89], [1.45, 5.37, 29.51], [-0.6, 8.91, 28.8], [1.31, 7.61, 28.49], [0.8, 1.44, 41.3], [-5.48, 5.84, 41.12], [0.74, 3.64, 40.36], [-5.4, 7.94, 39.99], [0.8, 1.44, 39.11], [-5.26, 5.68, 38.84], [1.24, 3.29, 37.98], [-4.76, 7.5, 37.68], [-6.78, 6.76, 36.9], [-4.73, 5.32, 36.44], [1.42, 3.17, 35.7], [-4.9, 7.6, 35.4], [0.91, 1.36, 34.49], [-5.42, 5.8, 34.19], [0.73, 3.64, 33.45], [-5.43, 7.96, 32.98], [0.77, 1.47, 32.22], [-5.25, 5.68, 31.9], [1.24, 3.29, 31.05], [-4.73, 7.47, 30.71], [-6.78, 6.78, 29.91], [-4.66, 5.36, 29.45], [1.38, 3.22, 28.8], [-4.98, 7.69, 28.45], [-3.31, 4.32, 41.3], [-1.37, 2.96, 41.12], [-3.37, 6.52, 40.36], [-1.29, 5.06, 39.99], [-3.31, 4.32, 39.11], [-1.15, 2.8, 38.84], [-2.87, 6.17, 37.98], [-0.65, 4.62, 37.68], [-2.67, 3.88, 36.9], [-0.62, 2.44, 36.44], [-2.69, 6.05, 35.7], [-0.8, 4.72, 35.4], [-3.2, 4.25, 34.49], [-1.31, 2.92, 34.19], [-3.38, 6.53, 33.46], [-1.33, 5.09, 33.0], [-3.37, 4.34, 32.22], [-1.13, 2.79, 31.92], [-2.82, 6.15, 31.08], [-0.7, 4.67, 30.82], [-2.71, 3.86, 29.94], [-0.63, 2.38, 29.53], [-2.52, 5.96, 28.86], [-0.65, 4.58, 28.64]], "relaxed_positions_A": [[-2.05, 10.08, 6.7], [-2.05, 7.2, 7.07], [-4.11, 8.66, 7.56], [-6.16, 5.61, 8.14], [-4.11, 11.34, 8.31], [-2.05, 9.65, 9.22], [-2.05, 6.73, 9.77], [-4.11, 8.43, 10.6], [-2.05, 8.46, 10.74], [-4.11, 11.52, 11.57], [-2.05, 9.96, 11.93], [-2.05, 7.28, 12.3], [-4.11, 10.16, 13.82], [0.0, 7.08, 14.19], [-2.05, 8.63, 14.55], [-4.11, 11.33, 15.37], [-6.16, 5.54, 15.5], [-4.11, 9.58, 16.3], [-4.11, 6.7, 16.94], [-2.05, 8.42, 17.74], [-4.11, 8.45, 17.87], [-6.16, 5.75, 18.69], [-4.11, 9.96, 19.05], [0.0, 7.28, 19.42], [-6.16, 4.4, 20.94], [-2.05, 7.08, 21.31], [-4.11, 8.63, 21.7], [-6.16, 5.58, 22.5], [-4.12, 11.32, 22.66], [-2.04, 9.63, 23.46], [-2.01, 6.78, 23.98], [-0.01, 8.52, 24.91], [-2.1, 8.48, 25.05], [-4.09, 5.63, 25.67], [-2.17, 10.06, 26.18], [-2.13, 7.18, 26.43], [2.05, 4.31, 6.7], [-6.16, 7.2, 7.07], [-0.0, 2.89, 7.56], [2.06, 5.61, 8.14], [-0.0, 5.57, 8.31], [2.05, 3.89, 9.22], [-6.16, 6.73, 9.77], [0.0, 2.66, 10.6], [-6.16, 8.46, 10.74], [0.0, 5.75, 11.57], [2.05, 4.2, 11.93], [-6.16, 7.28, 12.3], [0.0, 4.4, 13.82], [-4.11, 7.08, 14.19], [-6.16, 8.63, 14.55], [0.0, 5.57, 15.37], [2.05, 5.54, 15.5], [0.0, 3.82, 16.3], [0.0, 0.94, 16.94], [-6.16, 8.42, 17.74], [0.0, 2.69, 17.87], [2.05, 5.75, 18.69], [0.0, 4.2, 19.05], [-4.11, 7.28, 19.42], [2.05, 4.4, 20.94], [-6.16, 7.08, 21.31], [0.0, 2.87, 21.66], [2.04, 5.57, 22.5], [0.01, 5.54, 22.6], [2.02, 3.79, 23.4], [-6.17, 6.72, 24.09], [-4.11, 8.44, 24.77], [-6.11, 8.47, 25.05], [-4.12, 11.57, 25.68], [2.09, 4.34, 26.01], [-5.86, 7.28, 26.64], [-2.05, 4.31, 6.7], [2.05, 7.2, 7.07], [-4.11, 2.89, 7.56], [-2.05, 5.61, 8.14], [-4.11, 5.57, 8.31], [-2.05, 3.89, 9.22], [2.05, 6.73, 9.77], [0.0, 8.43, 10.6], [-2.05, 2.69, 10.74], [-4.11, 5.75, 11.57], [-2.05, 4.2, 11.93], [-2.05, 1.51, 12.3], [-4.11, 4.4, 13.82], [0.0, 1.32, 14.19], [-2.05, 2.87, 14.55], [-4.11, 5.57, 15.37], [-2.05, 5.54, 15.5], [-4.11, 3.82, 16.3], [0.0, 6.7, 16.94], [-2.05, 2.66, 17.74], [0.0, 8.45, 17.87], [-2.05, 5.75, 18.69], [-4.11, 4.2, 19.05], [0.0, 1.51, 19.42], [-2.05, 4.4, 20.94], [2.05, 7.08, 21.31], [-0.01, 8.62, 21.69], [-2.04, 5.57, 22.48], [-4.1, 5.55, 22.64], [-2.04, 3.84, 23.45], [2.03, 6.76, 24.06], [0.02, 2.63, 24.96], [-2.06, 2.72, 25.06], [-0.03, 5.78, 25.77], [-2.0, 4.26, 26.15], [1.9, 7.33, 26.62], [2.87, 4.28, 41.47], [-3.4, 8.68, 41.29], [2.82, 6.48, 40.53], [-3.32, 10.79, 40.16], [2.88, 4.28, 39.28], [-3.18, 8.53, 39.0], [3.32, 6.13, 38.15], [-2.68, 10.34, 37.85], [-4.71, 9.6, 37.07], [-2.65, 8.16, 36.61], [3.5, 6.01, 35.87], [-2.83, 10.44, 35.57], [2.98, 4.21, 34.66], [-3.34, 8.64, 34.36], [2.82, 6.48, 33.62], [-3.34, 10.8, 33.14], [2.84, 4.29, 32.38], [-3.17, 8.52, 32.08], [3.34, 6.11, 31.23], [-2.75, 10.38, 30.88], [-4.8, 9.62, 30.03], [-2.72, 8.15, 29.7], [3.6, 5.92, 29.0], [-2.71, 10.34, 28.68], [-1.24, 7.16, 41.47], [0.71, 5.8, 41.29], [-1.29, 9.36, 40.53], [0.79, 7.9, 40.16], [-1.23, 7.16, 39.28], [0.93, 5.64, 39.0], [-0.79, 9.02, 38.15], [1.42, 7.46, 37.85], [-0.6, 6.72, 37.07], [1.46, 5.28, 36.61], [-0.61, 8.89, 35.87], [1.28, 7.56, 35.57], [-1.13, 7.09, 34.66], [0.77, 5.76, 34.36], [-1.28, 9.36, 33.6], [0.77, 7.92, 33.13], [-1.26, 7.2, 32.36], [0.95, 5.64, 32.09], [-0.82, 9.03, 31.17], [1.4, 7.47, 30.87], [-0.66, 6.77, 30.0], [1.45, 5.35, 29.7], [-0.61, 8.88, 28.9], [1.31, 7.59, 28.62], [0.82, 1.39, 41.47], [-5.46, 5.8, 41.29], [0.76, 3.59, 40.53], [-5.37, 7.9, 40.16], [0.82, 1.4, 39.28], [-5.23, 5.64, 39.0], [1.27, 3.25, 38.15], [-4.74, 7.46, 37.85], [-6.76, 6.72, 37.07], [-4.71, 5.28, 36.61], [1.44, 3.12, 35.87], [-4.88, 7.56, 35.57], [0.93, 1.32, 34.66], [-5.39, 5.76, 34.36], [0.77, 3.59, 33.61], [-5.39, 7.91, 33.12], [0.79, 1.44, 32.37], [-5.24, 5.64, 32.06], [1.25, 3.27, 31.2], [-4.72, 7.44, 30.82], [-6.8, 6.78, 30.05], [-4.69, 5.3, 29.63], [1.33, 3.22, 28.92], [-5.01, 7.67, 28.58], [-3.29, 4.28, 41.47], [-1.35, 2.92, 41.29], [-3.35, 6.48, 40.53], [-1.27, 5.02, 40.16], [-3.29, 4.28, 39.28], [-1.13, 2.76, 39.0], [-2.84, 6.13, 38.15], [-0.63, 4.58, 37.85], [-2.65, 3.84, 37.07], [-0.6, 2.4, 36.61], [-2.67, 6.01, 35.87], [-0.77, 4.68, 35.57], [-3.18, 4.21, 34.66], [-1.29, 2.88, 34.36], [-3.34, 6.48, 33.61], [-1.29, 5.04, 33.15], [-3.35, 4.31, 32.37], [-1.12, 2.75, 32.08], [-2.82, 6.12, 31.22], [-0.67, 4.62, 30.94], [-2.72, 3.86, 30.06], [-0.63, 2.36, 29.71], [-2.6, 5.98, 28.96], [-0.7, 4.6, 28.76]], "largest_force_eV_per_A": 0.061}, "notes_on_the_results": {"warnings": ["Co₂Si relaxed to a volume 6% under that of the measured structure from which it started."]}, "run_times": ["structure search with the learned potential PET-MAD and D3 (204 atoms): 382 s on 16 vCPUs (AMD EPYC).", "r²SCAN+rVV10 potentials and edges of a bulk crystal in our DFT code (12 atoms): 6 s on 16 vCPUs (AMD EPYC).", "HSE06 band edges of a bulk crystal in our DFT code (12 atoms): 13 s on 16 vCPUs (AMD EPYC).", "r²SCAN+rVV10 relaxation of a slab in our DFT code, 3 runs (96 to 204 atoms): 73 to 891 s each on 16 vCPUs (Intel Xeon).", "r²SCAN+rVV10 single point of a slab in our DFT code (204 atoms): 873 s on 60 vCPUs (Intel Xeon).", "r²SCAN+rVV10 single point of a slab in our DFT code, 2 runs (96 to 108 atoms): 140 to 163 s each on 16 vCPUs (AMD EPYC)."]}